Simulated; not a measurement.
{"material": "NaTaO₃/Ba₀.₅Sr₀.₅TiO₃ on KTaO₃(001)", "family": "junctions of perovskite oxides", "design": {"substrate": "KTaO3", "face": "001", "first": "NaTaO3", "second": "Ba0.5Sr0.5TiO3"}, "junction": "NaTaO₃/Ba₀.₅Sr₀.₅TiO₃ on KTaO₃(001)", "structure": "perovskite", "substrate": "KTaO₃", "face": "(001)", "method": {"program": "dft", "version": "0.2.0 for most permittivities and relaxations of superlattices", "settings": "PAW at 520 eV. Each layer is relaxed in r²SCAN as a strained bulk crystal. Its band edges are those of a dielectric-dependent hybrid, which is PBE0 with its share of exact exchange set once to the inverse of the layer's electronic permittivity in r²SCAN. r²SCAN adds the shifts from a finer k-mesh and from spin–orbit coupling. The potentials at the atoms of an r²SCAN superlattice line up the two layers, whose middles are held while the interfaces relax, and the barriers are the mean of its two interfaces'."}, "check_against_measurements": {"summary": "The barrier for holes was compared with five measured junctions (Schafranek et al., 2011; Treske et al., 2015; Baniecki et al., 2017; Kim et al., 2019; Hoffmann et al., 2026), which are too few for a verdict. Two of the five are photoemission values that their authors think 0.3 and 0.4 eV too small, and two more junctions were left out since laboratories disagree. Its mean error was 0.58 eV in a value, more than the measured values' mean size of 0.34 eV, and 0.43 eV in a change between two junctions, which beats predicting no change (0.73 eV) only through one of the five. Two barriers calculated as 1.1 eV were measured as 0.16 and 0.30 eV, and one calculated as −0.54 eV as 0.15 eV. HSE06, which hadn't been chosen beforehand, did better on the same five, with 0.37 eV in a value and 0.16 eV in a change. The barrier for electrons did worse than predicting no change, with a mean error of 1.2 eV on six junctions, whose values were derived from valence offsets and gaps, or from tunnelling fits that their authors call underestimates (Kim et al., 2017 and 2019; Cho et al., 2021). Alloys and the gaps are unchecked.", "properties": {"barrier for holes": {"bar": "missed, with too few cases, an error in a change of 0.43 eV, against a bar of 0.35 and 0.73 for predicting no change, and an error in a value of 0.58 eV, against a bar of 0.17", "least_change_taken_as_resolved": "0.75 eV"}}, "failed": {"barrier for electrons": "an error in a change of 0.83 eV, against a bar of 0.13 and 0.27 for predicting no change"}}, "warnings": "An alloy is one small ordered cell, the interfaces are undoped, and the atoms don't vibrate. Whether a layer could be grown, or would relax its strain, separate or take another structure, is untested. Each bulk layer keeps a centre of inversion, so a ferroelectric is calculated unpolarised. The superlattice's free planes can polarise. In five junctions with a titanate, barring their moves in the plane changed the r²SCAN line-up by up to 0.05 eV. Relaxed in the DFT code's r²SCAN, eleven alloys' lattice constants lay from 0.1% below to 0.8% above the interpolated ones, so an alloy's strains can be out by that much. Two B cations in equal amounts are in rock-salt order, whose gap may be far from a random alloy's. The layers share an AO plane at one interface and a BO₂ plane at the other, and the barriers are the mean of the two. Those planes leave no charge even where the cations' valences differ, so any electron gas is left out.", "definitions": "The barrier for electrons is the second layer's conduction edge less the first's, and that for holes is the first's valence edge less the second's. Of the four methods, the last is the result, and the only one that the check against measurements speaks of. The substrate only sets the lattice in the plane. Strain is positive under tension, against a lattice that in an alloy is interpolated linearly between calculated ones.", "barriers_from_the_first_layer_into_the_second_eV": {"r²SCAN": {"electrons": -0.495, "holes": -0.176}, "HSE06": {"electrons": -0.415, "holes": -0.149}, "dielectric-dependent hybrid": {"electrons": -0.567, "holes": -0.377}, "that hybrid with spin–orbit coupling": {"electrons": -0.454, "holes": -0.388}}, "calculated_alignment": "straddling (type I)", "layers": [{"material": "NaTaO₃", "is_an_ordered_model_of_an_alloy": false, "strains_along_the_cell_vectors_in_the_plane_percent": [2.79, 2.79], "principal_strains_in_the_plane_percent": [2.79, 2.79], "strain_along_the_growth_percent": -0.48, "mean_bonds_A": {"Ta–O": 1.997}, "mean_B_O_B_angles_degrees": {"in the plane": 165.2, "across the plane": 158.0}, "electronic_permittivity_r2scan": 4.77, "share_of_exact_exchange": 0.21, "orbitals_of_the_edges_r2scan": {"valence": {"O 2p": 0.999}, "conduction": {"O 2p": 0.023, "Ta 5d": 0.973}}, "gap_eV": {"r²SCAN": 2.822, "HSE06": 3.778, "dielectric-dependent hybrid": 4.176, "that hybrid with spin–orbit coupling": 4.064}, "structure_before_relaxing_A": {"symbols": ["O", "O", "O", "O", "O", "O", "O", "O", "O", "O", "O", "O", "Ta", "Ta", "Ta", "Ta", "Na", "Na", "Na", "Na"], "cell": [[5.643, 0.0, 0.0], [0.0, 5.643, 0.0], [0.0, 0.0, 7.637986]], "positions": [[1.269675, 1.551825, -0.190926], [4.091175, 1.269675, 0.190926], [1.551825, 4.373325, -0.190926], [4.373325, 4.091175, 0.190926], [0.282185, 0.0, 1.909496], [2.539315, 2.8215, 1.909496], [1.269675, 1.551825, 4.009919], [4.091175, 1.269675, 3.628067], [1.551825, 4.373325, 4.009919], [4.373325, 4.091175, 3.628067], [-0.282185, 0.0, 5.728489], [3.103685, 2.8215, 5.728489], [0.0, 0.0, 0.0], [2.8215, 2.8215, 0.0], [0.0, 0.0, 3.818993], [2.8215, 2.8215, 3.818993], [2.8215, 0.0, 1.909496], [0.0, 2.8215, 1.909496], [2.8215, 0.0, 5.728489], [0.0, 2.8215, 5.728489]]}, "structure_after_relaxing_A": {"symbols": ["O", "O", "O", "O", "O", "O", "O", "O", "O", "O", "O", "O", "Ta", "Ta", "Ta", "Ta", "Na", "Na", "Na", "Na"], "cell": [[5.643, 0.0, 0.0], [0.0, 5.643, 0.0], [0.0, 0.0, 7.727827]], "positions": [[1.411101, 1.410439, 7.46953], [4.232601, 1.411061, 0.258297], [1.410399, 4.231939, 7.46953], [4.231899, 4.232561, 0.258297], [0.375909, 0.000317, 1.931957], [2.445591, 2.821817, 1.931957], [1.411101, 1.410439, 4.122211], [4.232601, 1.411061, 3.605616], [1.410399, 4.231939, 4.122211], [4.231899, 4.232561, 3.605616], [5.267091, -0.000317, 5.795871], [3.197409, 2.821183, 5.795871], [0.0, 0.0, -0.0], [2.8215, 2.8215, -0.0], [-0.0, 0.0, 3.863914], [2.8215, 2.8215, 3.863914], [2.860302, 0.000919, 1.931957], [-0.038802, 2.822419, 1.931957], [2.782698, -0.000919, 5.795871], [0.038802, 2.820581, 5.795871]]}}, {"material": "Ba₀.₅Sr₀.₅TiO₃", "is_an_ordered_model_of_an_alloy": true, "strains_along_the_cell_vectors_in_the_plane_percent": [1.02, 1.02], "principal_strains_in_the_plane_percent": [1.02, 1.02], "strain_along_the_growth_percent": -0.69, "mean_bonds_A": {"Ti–O": 1.984}, "mean_B_O_B_angles_degrees": {"in the plane": 178.2, "across the plane": 179.9}, "electronic_permittivity_r2scan": 5.87, "share_of_exact_exchange": 0.17, "orbitals_of_the_edges_r2scan": {"valence": {"O 2p": 1.0}, "conduction": {"Ti 3d": 0.999}}, "gap_eV": {"r²SCAN": 2.15, "HSE06": 3.214, "dielectric-dependent hybrid": 3.233, "that hybrid with spin–orbit coupling": 3.223}, "structure_before_relaxing_A": {"symbols": ["O", "O", "O", "O", "O", "O", "O", "O", "O", "O", "O", "O", "Ti", "Ti", "Ti", "Ti", "Ba", "Sr", "Ba", "Sr"], "cell": [[5.643, 0.0, 0.0], [0.0, 5.643, 0.0], [0.0, 0.0, 7.852024]], "positions": [[1.269675, 1.551825, -0.196296], [4.091175, 1.269675, 0.196296], [1.551825, 4.373325, -0.196296], [4.373325, 4.091175, 0.196296], [0.282157, 0.0, 1.963006], [2.539343, 2.8215, 1.963006], [1.269675, 1.551825, 4.122308], [4.091175, 1.269675, 3.729716], [1.551825, 4.373325, 4.122308], [4.373325, 4.091175, 3.729716], [-0.282157, 0.0, 5.889018], [3.103657, 2.8215, 5.889018], [0.0, 0.0, 0.0], [2.8215, 2.8215, 0.0], [0.0, 0.0, 3.926012], [2.8215, 2.8215, 3.926012], [2.8215, 0.0, 1.963006], [0.0, 2.8215, 1.963006], [2.8215, 0.0, 5.889018], [0.0, 2.8215, 5.889018]]}, "structure_after_relaxing_A": {"symbols": ["O", "O", "O", "O", "O", "O", "O", "O", "O", "O", "O", "O", "Ti", "Ti", "Ti", "Ti", "Ba", "Sr", "Ba", "Sr"], "cell": [[5.643, 0.0, 0.0], [0.0, 5.643, 0.0], [0.0, 0.0, 7.845337]], "positions": [[1.388763, 1.432726, 7.844146], [4.25483, 1.433315, 0.00172], [1.38817, 4.209685, 7.843617], [4.254237, 4.210274, 0.001192], [0.002013, -8.6e-05, 1.961334], [2.818902, 2.821906, 1.961334], [1.388763, 1.432726, 3.92386], [4.25483, 1.433315, 3.920949], [1.38817, 4.209685, 3.924389], [4.254237, 4.210274, 3.921477], [5.640987, 8.6e-05, 5.884003], [2.824098, 2.821094, 5.884003], [0.0, 0.0, 0.0], [2.8215, 2.8215, 0.0], [0.0, 0.0, 3.922669], [2.8215, 2.8215, 3.922669], [2.821608, -0.00012, 1.961334], [0.000484, 2.821853, 1.961334], [2.821392, 0.00012, 5.884003], [-0.000484, 2.821147, 5.884003]]}}], "superlattice": {"thicknesses_A": {"Ba₀.₅Sr₀.₅TiO₃": 21.6, "NaTaO₃": 25.1}, "atoms_held": [1, 3, 6, 8, 11, 14, 17, 20, 23, 26, 29, 31, 34, 36, 39, 42, 45, 48, 51, 53, 56, 59, 63, 66, 70, 73, 76, 79, 82, 85, 89, 92, 95, 98, 102, 105, 108, 111, 115, 118], "structure_before_relaxing_A": {"symbols": ["O", "O", "O", "O", "O", "O", "O", "O", "O", "O", "O", "O", "O", "O", "O", "O", "O", "O", "O", "O", "O", "O", "O", "O", "O", "O", "O", "O", "O", "O", "O", "O", "O", "Ti", "Ti", "Ti", "Ti", "Ti", "Ti", "Ti", "Ti", "Ti", "Ti", "Ti", "Ba", "Ba", "Ba", "Sr", "Sr", "Sr", "Ba", "Ba", "Sr", "Sr", "Sr", "O", "O", "O", "O", "O", "O", "O", "O", "O", "O", "O", "O", "O", "O", "O", "O", "O", "O", "O", "O", "O", "O", "O", "O", "O", "O", "O", "O", "O", "O", "O", "O", "O", "O", "O", "O", "O", "O", "O", "Ta", "Ta", "Ta", "Ta", "Ta", "Ta", "Ta", "Ta", "Ta", "Ta", "Ta", "Ta", "Ta", "Na", "Na", "Na", "Na", "Na", "Na", "Na", "Na", "Na", "Na", "Na", "Na", "Na"], "cell": [[5.643, 0.0, 0.0], [0.0, 5.643, 0.0], [0.0, 0.0, 46.690114]], "positions": [[1.388763, 1.432726, 46.688923], [1.388763, 1.432726, 7.844146], [1.388763, 1.432726, 15.689483], [4.25483, 1.433315, 7.847057], [4.25483, 1.433315, 15.692394], [1.38817, 4.209685, 46.688394], [1.38817, 4.209685, 7.843617], [1.38817, 4.209685, 15.688954], [4.254237, 4.210274, 7.846529], [4.254237, 4.210274, 15.691866], [0.002013, 5.642914, 1.961334], [0.002013, 5.642914, 9.806671], [0.002013, 5.642914, 17.652008], [2.818902, 2.821906, 1.961334], [2.818902, 2.821906, 9.806671], [2.818902, 2.821906, 17.652008], [1.388763, 1.432726, 3.92386], [1.388763, 1.432726, 11.769197], [1.388763, 1.432726, 19.614534], [4.25483, 1.433315, 3.920949], [4.25483, 1.433315, 11.766286], [4.25483, 1.433315, 19.611623], [1.38817, 4.209685, 3.924389], [1.38817, 4.209685, 11.769726], [1.38817, 4.209685, 19.615063], [4.254237, 4.210274, 3.921477], [4.254237, 4.210274, 11.766814], [4.254237, 4.210274, 19.612151], [5.640987, 8.6e-05, 5.884003], [5.640987, 8.6e-05, 13.72934], [2.824098, 2.821094, 5.884003], [2.824098, 2.821094, 13.72934], [2.824098, 2.821094, 21.574677], [-0.0, -0.0, -0.0], [-0.0, -0.0, 7.845337], [-0.0, -0.0, 15.690674], [2.8215, 2.8215, 7.845337], [2.8215, 2.8215, 15.690674], [-0.0, -0.0, 3.922669], [-0.0, -0.0, 11.768006], [-0.0, -0.0, 19.613343], [2.8215, 2.8215, 3.922669], [2.8215, 2.8215, 11.768006], [2.8215, 2.8215, 19.613343], [2.821608, 5.64288, 1.961334], [2.821608, 5.64288, 9.806671], [2.821608, 5.64288, 17.652008], [0.000484, 2.821853, 1.961334], [0.000484, 2.821853, 9.806671], [0.000484, 2.821853, 17.652008], [2.821392, 0.00012, 5.884003], [2.821392, 0.00012, 13.72934], [5.642516, 2.821147, 5.884003], [5.642516, 2.821147, 13.72934], [5.642516, 2.821147, 21.574677], [1.411101, 1.410439, 23.248336], [1.411101, 1.410439, 30.976163], [1.411101, 1.410439, 38.70399], [4.232601, 1.411061, 23.76493], [4.232601, 1.411061, 31.492757], [4.232601, 1.411061, 39.220584], [4.232601, 1.411061, 0.258297], [1.410399, 4.231939, 23.248336], [1.410399, 4.231939, 30.976163], [1.410399, 4.231939, 38.70399], [4.231899, 4.232561, 23.76493], [4.231899, 4.232561, 31.492757], [4.231899, 4.232561, 39.220584], [4.231899, 4.232561, 0.258297], [0.375909, 0.000317, 25.43859], [0.375909, 0.000317, 33.166417], [0.375909, 0.000317, 40.894244], [2.445591, 2.821817, 25.43859], [2.445591, 2.821817, 33.166417], [2.445591, 2.821817, 40.894244], [1.411101, 1.410439, 27.628844], [1.411101, 1.410439, 35.356671], [1.411101, 1.410439, 43.084498], [4.232601, 1.411061, 27.112249], [4.232601, 1.411061, 34.840076], [4.232601, 1.411061, 42.567903], [1.410399, 4.231939, 27.628844], [1.410399, 4.231939, 35.356671], [1.410399, 4.231939, 43.084498], [4.231899, 4.232561, 27.112249], [4.231899, 4.232561, 34.840076], [4.231899, 4.232561, 42.567903], [5.267091, 5.642683, 21.574677], [5.267091, 5.642683, 29.302504], [5.267091, 5.642683, 37.030331], [5.267091, 5.642683, 44.758158], [3.197409, 2.821183, 29.302504], [3.197409, 2.821183, 37.030331], [3.197409, 2.821183, 44.758158], [-0.0, -0.0, 23.506633], [-0.0, -0.0, 31.23446], [-0.0, -0.0, 38.962287], [2.8215, 2.8215, 23.506633], [2.8215, 2.8215, 31.23446], [2.8215, 2.8215, 38.962287], [2.8215, 2.8215, -0.0], [-0.0, -0.0, 27.370547], [-0.0, -0.0, 35.098374], [-0.0, -0.0, 42.826201], [2.8215, 2.8215, 27.370547], [2.8215, 2.8215, 35.098374], [2.8215, 2.8215, 42.826201], [2.860302, 0.000919, 25.43859], [2.860302, 0.000919, 33.166417], [2.860302, 0.000919, 40.894244], [5.604198, 2.822419, 25.43859], [5.604198, 2.822419, 33.166417], [5.604198, 2.822419, 40.894244], [2.782698, 5.642081, 21.574677], [2.782698, 5.642081, 29.302504], [2.782698, 5.642081, 37.030331], [2.782698, 5.642081, 44.758158], [0.038802, 2.820581, 29.302504], [0.038802, 2.820581, 37.030331], [0.038802, 2.820581, 44.758158]]}, "structure_after_relaxing_A": {"symbols": ["O", "O", "O", "O", "O", "O", "O", "O", "O", "O", "O", "O", "O", "O", "O", "O", "O", "O", "O", "O", "O", "O", "O", "O", "O", "O", "O", "O", "O", "O", "O", "O", "O", "Ti", "Ti", "Ti", "Ti", "Ti", "Ti", "Ti", "Ti", "Ti", "Ti", "Ti", "Ba", "Ba", "Ba", "Sr", "Sr", "Sr", "Ba", "Ba", "Sr", "Sr", "Sr", "O", "O", "O", "O", "O", "O", "O", "O", "O", "O", "O", "O", "O", "O", "O", "O", "O", "O", "O", "O", "O", "O", "O", "O", "O", "O", "O", "O", "O", "O", "O", "O", "O", "O", "O", "O", "O", "O", "O", "Ta", "Ta", "Ta", "Ta", "Ta", "Ta", "Ta", "Ta", "Ta", "Ta", "Ta", "Ta", "Ta", "Na", "Na", "Na", "Na", "Na", "Na", "Na", "Na", "Na", "Na", "Na", "Na", "Na"], "cell": [[5.643, 0.0, 0.0], [0.0, 5.643, 0.0], [0.0, 0.0, 46.690114]], "positions": [[1.438153, 1.42294, 46.590662], [1.388763, 1.432726, 7.844146], [1.339805, 1.415307, 15.683384], [4.25483, 1.433315, 7.847057], [4.209152, 1.449946, 15.718066], [1.454087, 4.231649, 46.563122], [1.38817, 4.209685, 7.843617], [1.341323, 4.224885, 15.668859], [4.254237, 4.210274, 7.846529], [4.209376, 4.193836, 15.707021], [0.084365, 5.632731, 1.972745], [0.002013, 5.642914, 9.806671], [0.01834, 5.618482, 17.661411], [2.767088, 2.827115, 1.94929], [2.818902, 2.821906, 9.806671], [2.712312, 2.838939, 17.652071], [1.425327, 1.452842, 3.952464], [1.388763, 1.432726, 11.769197], [1.356834, 1.410231, 19.661378], [4.290034, 1.419785, 3.891695], [4.25483, 1.433315, 11.766286], [4.243341, 1.480431, 19.515459], [1.425259, 4.190246, 3.958711], [1.38817, 4.209685, 11.769726], [1.34638, 4.243073, 19.706817], [4.289176, 4.224023, 3.897497], [4.254237, 4.210274, 11.766814], [4.213124, 4.194267, 19.586711], [5.639454, 0.002101, 5.890042], [5.640987, 8.6e-05, 13.72934], [2.867232, 2.819874, 5.884166], [2.824098, 2.821094, 13.72934], [2.949055, 2.73855, 21.578656], [-0.123795, 0.026071, -0.062356], [0.0, 0.0, 7.845337], [0.108547, -0.002219, 15.696081], [2.8215, 2.8215, 7.845337], [2.930753, 2.82371, 15.697125], [-0.106817, -0.000149, 3.896475], [0.0, 0.0, 11.768006], [0.132034, 0.009616, 19.615441], [2.693191, 2.822111, 3.949228], [2.8215, 2.8215, 11.768006], [2.980491, 2.817804, 19.596772], [2.771582, 5.646228, 1.964479], [2.821608, 5.64288, 9.806671], [2.873376, 5.643564, 17.677294], [-0.070619, 2.828885, 1.994004], [0.000484, 2.821853, 9.806671], [0.093468, 2.826962, 17.640945], [2.800498, 7.4e-05, 5.895208], [2.821392, 0.00012, 13.72934], [5.59226, 2.821044, 5.904284], [5.642516, 2.821147, 13.72934], [5.714144, 2.829974, 21.429329], [1.224153, 1.577866, 23.395875], [1.411101, 1.410439, 30.976163], [1.502749, 1.304702, 38.702647], [4.079222, 1.281883, 23.729276], [4.232601, 1.411061, 31.492757], [4.347987, 1.512013, 39.215064], [4.28772, 1.413527, 0.144303], [1.517304, 4.36768, 23.246166], [1.410399, 4.231939, 30.976163], [1.318453, 4.125566, 38.692973], [4.368604, 4.077795, 23.621878], [4.231899, 4.232561, 31.492757], [4.112453, 4.333126, 39.21136], [4.294738, 4.212912, 0.124641], [0.287622, -0.035465, 25.443033], [0.375909, 0.000317, 33.166417], [0.354418, -0.106318, 40.881502], [2.480971, 2.961502, 25.438712], [2.445591, 2.821817, 33.166417], [2.459359, 2.733973, 40.874545], [1.319883, 1.500878, 27.568899], [1.411101, 1.410439, 35.356671], [1.537257, 1.283717, 43.021924], [4.135553, 1.33159, 27.097566], [4.232601, 1.411061, 34.840076], [4.366413, 1.524595, 42.558045], [1.485991, 4.323477, 27.655304], [1.410399, 4.231939, 35.356671], [1.296007, 4.103259, 43.04869], [4.315206, 4.148569, 27.160159], [4.231899, 4.232561, 34.840076], [4.097177, 4.347059, 42.584349], [5.400443, 5.708744, 21.564395], [5.260661, 5.661749, 29.30378], [5.267091, 5.642683, 37.030331], [5.37166, 5.636893, 44.746203], [3.17587, 2.793931, 29.301541], [3.197409, 2.821183, 37.030331], [3.144199, 2.771829, 44.721159], [0.09168, -0.02193, 23.479554], [0.0, 0.0, 31.23446], [0.006795, 0.127754, 38.964415], [2.892689, 2.772439, 23.511797], [2.8215, 2.8215, 31.23446], [2.812636, 2.950596, 38.948677], [2.760225, 2.836851, -0.07171], [0.104427, -0.028501, 27.393903], [0.0, 0.0, 35.098374], [0.012369, 0.142881, 42.820054], [2.929036, 2.787138, 27.350416], [2.8215, 2.8215, 35.098374], [2.792492, 2.957333, 42.785644], [2.945724, -0.144573, 25.448934], [2.860302, 0.000919, 33.166417], [2.852269, 0.229549, 40.887676], [5.715432, 2.747612, 25.468261], [5.604198, 2.822419, 33.166417], [5.60231, 3.055435, 40.889392], [2.954507, 5.623399, 21.364568], [2.836587, 5.646231, 29.325393], [2.782698, 5.642081, 37.030331], [2.787499, 5.740033, 44.74581], [0.077692, 2.823634, 29.310657], [0.038802, 2.820581, 37.030331], [-0.063929, 2.969595, 44.800334]]}}, "run_times": ["r²SCAN relaxation of a strained layer in the DFT code, 4 runs (20 atoms): 22 to 31 s each on 16 vCPUs (AMD EPYC).", "r²SCAN bands and permittivity of a strained layer in the DFT code, 2 runs (20 atoms): 64 to 69 s each on 16 vCPUs (AMD EPYC, Intel Xeon).", "r²SCAN, HSE06, dielectric-dependent hybrid and spin–orbit levels of a strained layer in the DFT code, 2 runs (20 atoms): 118 to 167 s each on 16 vCPUs (Intel Xeon).", "r²SCAN relaxation of the superlattice (120 atoms): 436 s on 16 vCPUs (AMD EPYC)."]}